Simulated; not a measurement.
{"formula": "Mg2Pd21P6", "space_group": "Fm-3m", "property": "plasma frequency and Fermi velocity", "method": {"name": "r²SCAN", "program": "The DFT code and BoltzTraP2 26.3.1", "known_error": "In our tests on 28 metals, its plasma frequencies missed the measured ones by 13% in the median and were mostly too high, most of all in the magnets Fe and FeSn, at 1.7 and 2.6 times the measured."}, "notes": ["BoltzTraP2 interpolated the bands from 145 irreducible k-points. The sums over the Fermi surface are at 300 K, without spin–orbit coupling. The plasma frequency is Drude's, unscreened. All electrons are taken to have one mean free path λ, which isn't calculated. Correlations that make electrons heavier are left out."], "structure": {"cell": {"a": 12.004}, "sites": [["Mg", "8c", 0.25, 0.25, 0.25], ["Pd", "4a", 0, 0, 0], ["Pd", "32f", 0.3829, 0.3829, 0.3829], ["Pd", "48h", 0, 0.1721, 0.1721], ["P", "24e", 0.2628, 0, 0]], "relaxed_in": "r²SCAN", "starting_structure": "a calculated one from the Alexandria database"}, "values": {"plasma_frequency_eV": 2.58, "rms_fermi_velocity_1e5_m_per_s": 3.64, "resistivity_times_mean_free_path_1e-16_ohm_m2": 31.1}, "ground_state": {"method": "r²SCAN", "program": "dft", "energy_above_hull_meV_per_atom": 2, "magnetic_order": "none"}, "notes_on_the_results": {"notes": ["On their own k-mesh, these sums have 0.29 states per eV and atom at the Fermi level."]}, "run_times": {"this_property": ["r²SCAN single point with band energies, 7 runs (29 atoms, 5×5×5 k-mesh): from 14 s (bands at 16 k-points) to 3.6 min (bands at 320 k-points) on 16 vCPUs, summing to 8.8 min.", "BoltzTraP2, band interpolation and Boltzmann transport, 4 runs (29 atoms, 7 bands): from 2 s (56 irreducible k-points) to 4 s (145 irreducible k-points) on 4 vCPUs (AMD EPYC), summing to 12 s.", "Together these used 2.4 vCPU-hours."]}}